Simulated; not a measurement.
{"formula": "BaRu6O12", "space_group": "P4/n", "property": "vacancy", "of": {"defect": "Ba vacancy", "site": ["Ba", "2c", 0.25, 0.25, 0.7055], "charge": 0}, "method": {"name": "r²SCAN supercell, relaxed in a fixed cell", "program": "dft", "known_error": "In 25 pure metals the vacancy's energy was 0.3 eV from the measured one on average and up to 1.1 eV off; no alloy or metallic compound was checked, and of magnetic compounds only two oxides, whose O vacancies were 0.3 and 0.9 eV too high."}, "notes": ["It is in an antiferromagnetic supercell of 76 atoms that repeats every 9.5 Å.", "In the compound the chemical potential of Ba is at most its element's, and wherever it is lower, the vacancy costs less by as much.", "An element's sites are numbered in the order in which the structure lists them.", "The remaining notes are on the crystal's structure and ground state.", "Without a U, r²SCAN can turn an insulating oxide or halide with moments into a metal.", "r²SCAN can give a metal moments that are too large, or that the real one lacks, and can choose the wrong order."], "caution": "The crystal's structure or ground state is in some doubt; see the notes after the results.", "values": {"formation_energy_with_its_atom_put_in_its_element_eV": 6.65, "the_same_with_no_atom_moved_eV": 7.12, "element_as": "bcc Ba (space group Im-3m)", "change_of_net_moment_muB": 0.0}, "structure": {"origin_choice": 2, "cell": {"a": 9.883, "c": 9.452}, "sites": [["Ba", "2c", 0.25, 0.25, 0.1254], ["Ba", "2c", 0.25, 0.25, 0.7055], ["Ru", "8g", 0.0816, 0.6008, 0.9171], ["Ru", "8g", 0.08, 0.6053, 0.5829], ["Ru", "8g", 0.0817, 0.6037, 0.2502], ["O", "8g", 0.0515, 0.4006, 0.2487], ["O", "8g", 0.0517, 0.4008, 0.5843], ["O", "8g", 0.0543, 0.3965, 0.9168], ["O", "8g", 0.0892, 0.7947, 0.9163], ["O", "8g", 0.0906, 0.7969, 0.2503], ["O", "8g", 0.0927, 0.7975, 0.5832]], "relaxed_in": "r²SCAN", "starting_structure": "a calculated one from the Materials Project"}, "ground_state": {"method": "r²SCAN", "program": "dft", "energy_above_hull_meV_per_atom": 13, "magnetic_order": "antiferromagnetic"}, "notes_on_the_results": {"notes": ["Of the sites that DFT relaxed, the cheapest is Ba2.", "Relaxing moves the nearest atoms: 8 O by 0.06 Å outwards.", "A learned potential (PET-OMat) gave DFT its first guesses. It finds the crystal itself ready to distort, which may be its own error, so it didn't look for other minima, and one may be lower. From the undistorted crystal, DFT reached the same energy. Also relaxed: Ba1, at the same energy (its largest move is Ba's 0.42 Å).", "The remaining notes are on the crystal's structure and ground state.", "The ground state leaves out spin–orbit coupling, which is strong on Ru, and can change or remove the moments, and with them the order and any gap."]}, "run_times": {"this_property": ["The learned potential PET-OMat, relaxations of a supercell with a vacancy (75 atoms, 2 defect positions): 49 s on 16 vCPUs (Intel Xeon).", "r²SCAN relaxation in a fixed cell, 5 runs (3×3×3 k-mesh, spin-polarised): from 3.0 min (76 atoms, 5 steps) to 3.5 min (75 atoms, 6 steps) on 16 vCPUs (AMD EPYC), summing to 16 min.", "r²SCAN single point, 6 runs (spin-polarised): from 62 s (76 atoms, 3×3×3 k-mesh) to 9.5 min (75 atoms, 144 k-points) on 16 vCPUs (AMD EPYC), summing to 28 min.", "Together these used 12 vCPU-hours.", "Its runs, timed or not, include those on the perfect crystal, but not any shared ones behind its element's energy."]}}